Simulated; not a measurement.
{"formula": "Rb2GdErS4", "space_group": "P-3m1", "property": "magnetic ground state among collinear orders", "method": {"name": "r²SCAN+rVV10", "program": "our DFT code", "known_error": "On compounds whose moments are Gd's in our tests, it told rightly whether a magnet has a net moment or is an antiferromagnet in 74 of 88, and gave a net moment to 14 of the 68 antiferromagnets. Its competing phases and elements may have used any of our builds. Put on one zero, their energies agreed within 0.13 meV per atom in nine of ten, but about one magnetic run in fifty ended in another state."}, "notes": ["The moments are spins alone, and a site's is that within a sphere whose radius is about 0.4 of its atom's shortest bond.", "Er is calculated as trivalent, with its 4f electrons held in the core, so their moment and levels are left out. Its PAW file is pslibrary's, regenerated with an added f projector that was set by agreement with VASP.", "The gap in r²SCAN+rVV10 is usually too narrow, but the 4f levels that are left out, above all Pr's and Tb's, can really lie inside a wide gap, and make the real one narrower still.", "The nearest spins form triangles, whose three spins can't all be opposed. So a non-collinear order, which this search leaves out, may be lower."], "caution": "Some of these results are doubtful; see the notes after them.", "structure": {"cell": {"a": 4.039, "c": 15.234}, "sites": [["Rb", "2d", "1/3", "2/3", 0.2519], ["Gd", "1a", 0, 0, 0], ["Er", "1b", 0, 0, 0.5], ["S", "2d", "1/3", "2/3", 0.5948], ["S", "2d", "1/3", "2/3", 0.9009]], "relaxed_in": "r²SCAN+rVV10", "starting_structure": "a calculated one from the Open Quantum Materials Database"}, "values": {"magnetic_order_without_the_4f_moments_of_Er": "antiferromagnetic", "kind_of_order_is_decided_in_this_method": true, "net_moment_without_the_4f_moments_of_Er_μB_per_formula_unit": 0.0, "site_moments_without_the_4f_moments_of_Er_μB": {"Gd": [6.97, -6.97]}, "list_of_orders": [{"order": "the ground state's order (spins opposed in 2/3 of the Gd–Gd pairs at 4.04 Å, 2/3 at 7.00 Å and all at 15.23 Å)", "energy_meV_per_magnetic_atom": -1.9}, {"order": "spins opposed in 2/3 of the Gd–Gd pairs at 4.04 Å, 2/3 at 7.00 Å and none at 15.23 Å", "energy_meV_per_magnetic_atom": -1.9}, {"order": "spins opposed in 2/3 of the Gd–Gd pairs at 4.04 Å, 1/3 at 7.00 Å and all at 15.23 Å", "energy_meV_per_magnetic_atom": -1.8}, {"order": "spins opposed in none of the Gd–Gd pairs at 4.04 Å, none at 7.00 Å and all at 15.23 Å", "energy_meV_per_magnetic_atom": 0.0}, {"order": "parallel spins", "energy_meV_per_magnetic_atom": 0}]}, "ground_state": {"method": "r²SCAN+rVV10", "program": "our DFT code", "energy_above_hull_meV_per_atom": 3}, "notes_on_the_results": {"notes": ["By their coarse meshes of k-points, the list's energies can be several meV off.", "Spins are opposed in 2/3 of the Gd–Gd pairs at 4.04 Å. The spins form alternating (011) layers, 3.4 Å apart.", "This is the lowest state found from five collinear starts. The list's distances and energies, per Gd, are from rougher runs with fewer k-points, on the structure relaxed from parallel spins. With the full k-points, and relaxed only where that promised a gain, this state lies 1.8 meV per Gd below parallel spins. Relaxing this order promised next to no gain, so its structure is the one to which the parallel start relaxed."]}}